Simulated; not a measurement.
{"material": "amorphous Hf₈₈Si₁₂ oxynitride with 50% N", "nominal_atomic_percent": {"Hf": 33.85, "N": 30.77, "O": 30.77, "Si": 4.62}, "how_its_cells_were_made": "The learned potential PET-MAD-S 1.6 cooled 6 melts of about 102 atoms (starting temperature 4300 to 4500 K) at 95 to 99 K/ps, with its pressure corrected to DFT's, to 45% of their starting temperature, and then to 300 K in a few ps. VASP, in r²SCAN+rVV10 without spin, then relaxed each glass's atoms and volume at 0 K. Springs kept the hot anions from pairing. So fast a quench leaves more disorder than a real glass has, and the composition may really crystallise or unmix.", "cell": "Number 3 of 6. One cell's values scatter about the glass's.", "atoms_in_the_cell": {"Hf": 34, "N": 30, "O": 31, "Si": 4}, "structure": {"method": "A learned potential's quench, last relaxed in r²SCAN+rVV10 by our DFT code.", "cubic_cell_side_angstrom": 10.755, "positions_angstrom": {"Hf": [[7.45, 3.64, 4.18], [6.34, 1.82, 7.24], [0.72, 3.99, 9.47], [3.0, 7.21, 7.89], [4.97, 0.99, 4.24], [9.33, 3.87, 1.26], [5.57, 9.51, 7.56], [5.14, 0.95, 10.38], [0.33, 9.76, 7.81], [7.79, 9.16, 10.02], [2.36, 3.35, 1.75], [5.67, 5.04, 6.63], [0.11, 7.42, 10.28], [2.38, 0.29, 2.23], [7.37, 0.89, 1.99], [2.78, 9.39, 10.22], [0.36, 0.97, 10.43], [1.47, 9.58, 4.99], [3.03, 1.12, 7.89], [8.97, 6.55, 4.65], [10.03, 1.35, 3.9], [5.85, 3.71, 1.23], [5.77, 6.43, 9.51], [0.45, 6.13, 2.39], [10.17, 9.37, 2.07], [5.6, 8.91, 1.75], [9.77, 2.33, 6.77], [3.77, 3.82, 9.55], [3.28, 6.36, 0.98], [7.72, 10.03, 4.77], [4.17, 8.29, 4.54], [8.33, 1.7, 9.59], [2.17, 5.74, 4.86], [8.1, 6.79, 1.54]], "N": [[4.23, 8.3, 6.65], [8.79, 10.53, 3.03], [7.1, 5.57, 5.15], [2.18, 4.69, 0.0], [6.93, 8.06, 8.28], [6.81, 7.46, 3.17], [4.14, 5.52, 8.07], [2.3, 7.77, 4.54], [0.71, 10.48, 3.36], [4.89, 5.2, 0.11], [2.06, 2.71, 8.75], [1.36, 1.75, 1.22], [3.1, 2.04, 3.36], [9.24, 8.32, 0.42], [6.63, 7.71, 0.29], [4.17, 2.59, 0.56], [6.08, 10.24, 3.31], [4.21, 10.31, 8.89], [3.94, 10.27, 0.98], [8.07, 2.6, 7.79], [9.77, 7.6, 3.0], [1.47, 7.38, 1.03], [6.26, 2.21, 3.11], [9.33, 6.49, 6.78], [6.11, 0.11, 5.99], [9.08, 2.92, 4.99], [4.82, 2.21, 8.55], [1.41, 8.3, 8.87], [6.94, 2.18, 0.26], [9.99, 2.87, 10.31]], "O": [[6.76, 5.28, 8.2], [8.0, 8.34, 5.81], [0.93, 1.96, 5.18], [8.66, 5.12, 3.07], [3.57, 1.57, 5.91], [6.59, 10.33, 0.56], [10.15, 0.82, 8.31], [10.75, 8.9, 6.07], [5.97, 3.2, 5.79], [2.76, 3.93, 5.37], [0.23, 5.73, 4.49], [10.0, 5.83, 0.76], [1.71, 0.11, 9.21], [10.75, 5.88, 8.96], [5.78, 4.83, 2.94], [1.89, 10.53, 6.72], [2.5, 5.39, 2.76], [9.2, 0.44, 5.57], [4.65, 6.22, 4.82], [1.02, 9.98, 0.7], [9.32, 8.73, 8.41], [6.95, 0.23, 8.81], [7.59, 4.89, 0.76], [1.47, 6.18, 6.84], [8.91, 2.3, 2.4], [4.16, 7.64, 2.36], [3.84, 7.56, 9.89], [0.37, 4.04, 2.23], [3.44, 10.19, 4.08], [10.72, 4.08, 7.33], [9.2, 0.2, 0.04]], "Si": [[6.06, 6.12, 3.89], [8.39, 7.8, 7.35], [2.5, 2.4, 4.94], [10.69, 5.72, 7.32]]}}, "density": {"method": "The volume that VASP's r²SCAN+rVV10 gave after the learned potential's quench.", "known_error": "It was 4% from the measured density (root mean square) in 45 oxide glasses and dense films.", "g_per_cm3": 9.47}, "thermal_conductivity": {"method": "Calculated by the harmonic theory of Allen and Feldman, in r²SCAN+rVV10 without spin, by our plane-wave PAW DFT code. That relaxed the cell's atoms again at its volume, to 0.003 eV/Å, and found its force constants by perturbation theory, at 500 eV and Γ. They were interpolated to 4×4×4 wavevectors, with the long-ranged forces of the Born charges. A mode's diffusivity sums its couplings to the others by the heat flux, and we gave that sum's delta function a Gaussian's standard deviation of 1.2 meV, which is four spacings of the lower half of the modes. The modes have Bose–Einstein statistics, and the structure is frozen at every temperature. Anharmonicity, the long free paths of sound waves, any electrons' heat and a film's interfaces are left out.", "known_error": "It usually reads low, and it failed its check on films. For about 55 bulk oxide glasses at room temperature, it gave a median 0.8 of the measured value, and 0.65 to 1.1 for eight in ten. About a quarter of those were measured as diffusivities, which we multiplied by our own heat capacities. For 19 oxide and nitride films the median was 0.8 too, but that range was 0.5 to 1.6, and it predicted the changes between one laboratory's films no better than assuming none. In–Zn and In–Ga–Zn oxides read 0.45 to 0.75, and no oxide of Hf or Zr could be checked. Other temperatures are nearly unchecked, and the cold values can be much lower still, as Si₃N₄'s was at 100 K.", "at_300_k_w_per_m_k": 0.746, "along_x_y_and_z_at_300_k_w_per_m_k": [0.74, 0.76, 0.738], "by_temperature_w_per_m_k": {"100 K": 0.382, "150 K": 0.51, "200 K": 0.612, "250 K": 0.689, "300 K": 0.746, "400 K": 0.819, "500 K": 0.861, "600 K": 0.886}}, "dielectric_response": {"method": "Perturbation theory in r²SCAN+rVV10 by our DFT code, on a shifted 2×2×2 mesh, with the ions' part from the harmonic modes at Γ. One soft mode can dominate that part in a cell.", "known_error": "These weren't themselves checked against measurements. In 356 oxide cells both constants were a median 2% above those of a method in VASP, whose static constant erred by about 25% against measured oxides. That one was 1.6 to 1.8 times too high for five of nine films with much La or Zr, and only 0.4 to 0.6 of the four highest measured constants, those of Nb₂O₅, SrTa₂O₆, LaLuO₃ and a bismuth borate.", "electronic_dielectric_constant": 5.7, "static_dielectric_constant": 20.8, "mean_born_charges_e": {"Hf": 4.78, "N": -3.22, "O": -2.6, "Si": 3.72}}, "run_times": ["r²SCAN+rVV10 relaxation, perturbation theory with a field and Allen–Feldman sums in our DFT code (99 atoms): 904 s on 16 vCPUs (AMD EPYC)."]}